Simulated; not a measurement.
{"title": "Diffusion of K through ZrB₂, by Zr vacancies", "series": ["Guests in ZrB₂, on the Zr site", "K in conducting borides, oxides and phosphides, on a metal's site"], "method": "Plane-wave PAW DFT in our DFT code, in a neutral periodic cell of the ideal crystal, of fixed size, at 0 K, with no zero-point energy or spin–orbit coupling. The learned potential PET-OMat-S 1.0 proposed starting structures, and gives none of the values. r²SCAN relaxed them with quicker settings: a 2×2×2 k-mesh, a smearing of 0.2 eV, coarser grids, larger cores for a host's late metals, and plane waves that fade out around 390 eV. r²SCAN's energies are single points at those structures, on a 5×5×5 mesh (interpolated from a coarser one) with that cutoff at 390 eV and a search for lower electronic and magnetic states, and are extrapolated from a smearing of 0.1 eV to none. PBEsol, RPBE and optB86b-vdW gave single points on the coarse mesh, with spin only where r²SCAN has moments and with those structures stretched to each one's own lattice, and take r²SCAN's correction for the mesh.", "search": "The potential found 6 forms and tried 35 paths between them. r²SCAN then made 7 relaxations, screened the saddles that could matter by single points, and made 4 climbing-image elastic bands, from bent starts. No saddle's vibrations were calculated. The search allows one vacancy, within 5.8 Å of the guest, and at most one host atom on a wrong site, so it leaves out clusters of vacancies. This is diffusion through the perfect lattice, while in a real film grain boundaries are often much faster.", "definitions": "The migration barrier is the highest saddle of the lowest path found on which the guest can travel without end, over the defect's lowest form. The pair has to travel as a whole, so the vacancy must also get round the guest, or leave it and come back. A binding energy is positive where the two attract. The activation energies are the highest saddle over the lone guest on its site, with and without the cost of making the vacancy, and hold at low temperature while few guests are paired. But where a vacancy costs less than the binding energy, most guests on these sites are paired in equilibrium, so the one with equilibrium vacancies counts from the pair, and equals the migration barrier. Clusters aren't allowed for. A guest that prefers another sort of site has to pay that difference too. A removed host atom goes to a reservoir at either of two limits. Each is where the host meets that pure element (hexagonal close-packed Zr; α-rhombohedral B) or, if that comes first, where the other element's vacancies cost nothing. Each method has its own limits, which are named as in r²SCAN. These are outer bounds, which ignore antisites, the host's other compounds and any that the guest would form. A relaxation volume is by how much the defect would swell the crystal at a fixed shape (which the bulk modulus also assumes), and directions are on the conventional cell's three axes.", "known_errors": "Against measurements, the main method's activation energies with equilibrium vacancies, taken at a pure element's chemical potential or midway between the two and not at these records' narrower limits, were 51% off on average (2.25 eV, and at worst 101% too high, for Mo in MoSi₂) for 10 cases in TiC, ZrC, NbC, NiAl, MoSi₂, TiSi₂, CoSi₂ and TiN, and 9 were too high. That misses our mark for the values. The other functionals erred alike. The cell's size and the search's limits explain a part. The rest, which wasn't tested, is probably that real samples are off stoichiometry, and diffuse by clusters of defects or along boundaries. So diffusion in a real film may be many decades faster. The barrier wasn't checked apart from the other terms. In tests, a final mesh 1.6 times as dense moved 9 barriers by 0.01 eV on average (0.4% of their size, and 0.03 eV at most), and 21 vacancies' formation energies by 0.03 eV on average (1.4% of their size, and 0.13 eV at most). Cells of twice the size moved 14 barriers by 0.09 eV on average (3.0% of their size, and 0.39 eV at most), and 12 vacancies' formation energies by 0.07 eV on average (2.3% of their size, and 0.29 eV at most). VASP in our DFT code's place moved 7 barriers by 0.01 eV on average (0.3% of their size, and 0.02 eV at most), and 4 vacancies' formation energies by 0.01 eV on average (0.3% of their size, and 0.02 eV at most). The search can miss a lower path or form. Of 53 routes that a test searched again, twice as hard and with other potentials, 4 ended with a saddle or a resting form over 0.1 eV lower, and 2 with one that much higher, by up to 23% of the barrier. Binding energies are less sure in proportion. The denser mesh moved 7 of them by 0.03 eV on average (9% of their size, and 0.06 eV at most), and the larger cells moved 10 by 0.04 eV (10%, and 0.14 eV at most).", "doubts": ["Some of these results are doubtful; see the notes after them."], "host": {"name": "ZrB₂", "structure": "AlB₂ type", "space_group": "P6/mmm (191)", "r²SCAN lattice constants, Å": [3.168, 3.168, 3.551], "r²SCAN bulk modulus, GPa": 243, "supercell": "192 sites, at least 12.67 Å from their images", "formation energy, eV per atom": {"r²SCAN": -1.07, "PBEsol": -1.08, "RPBE": -1.0, "optB86b-vdW": -1.05}, "r²SCAN mean Bader charges, e": {"Zr": 1.65, "B": -0.83}, "r²SCAN chemical potentials, in eV from the pure elements'": {"Zr-rich": {"Zr": 0.0, "B": -1.6}, "B-rich": {"Zr": -3.2, "B": 0.0}}}, "values": {"migration barrier, eV": {"r²SCAN": 4.96, "PBEsol": 5.05, "RPBE": 4.9, "optB86b-vdW": 4.94}, "vacancy's formation energy, eV": {"against pure Zr": {"r²SCAN": 5.22, "PBEsol": 5.71, "RPBE": 5.01, "optB86b-vdW": 5.39}, "Zr-rich": {"r²SCAN": 5.22, "PBEsol": 5.71, "RPBE": 5.01, "optB86b-vdW": 5.39}, "B-rich": {"r²SCAN": 2.02, "PBEsol": 2.47, "RPBE": 2.02, "optB86b-vdW": 2.24}}, "activation energy with equilibrium vacancies, eV": {"Zr-rich": {"r²SCAN": 10.54, "PBEsol": 11.09, "RPBE": 10.19, "optB86b-vdW": 10.66}, "B-rich": {"r²SCAN": 7.34, "PBEsol": 7.85, "RPBE": 7.2, "optB86b-vdW": 7.5}}, "binding energy of the lowest pair, eV": {"r²SCAN": -0.36, "PBEsol": -0.33, "RPBE": -0.28, "optB86b-vdW": -0.33}, "activation energy at a fixed concentration of vacancies, eV": {"r²SCAN": 5.32, "PBEsol": 5.38, "RPBE": 5.18, "optB86b-vdW": 5.26}, "r²SCAN binding energy of a pair 5.49 Å apart, partly with the quicker settings, eV": -0.52, "the path's highest hop that moves the guest": {"in which": "the guest moves 2.79 Å", "its top over the lowest pair, eV": {"r²SCAN": 1.72, "PBEsol": 1.72, "RPBE": 1.67, "optB86b-vdW": 1.73}}, "directions": "That barrier is for travel within the (0 0 1) plane or any equivalent. A vacancy that goes further than 5.8 Å from the guest wasn't tried, and might open more directions at that barrier.", "migration barrier in all three dimensions (an upper bound), eV": {"r²SCAN": 8.14, "PBEsol": 8.37, "RPBE": 7.79, "optB86b-vdW": 8.15}, "agreement": "r²SCAN, PBEsol, RPBE and optB86b-vdW put the migration barrier from 4.90 to 5.05 eV, a spread of 3% of r²SCAN's value."}, "rates": {"about": "Each is log₁₀ of a rate in s⁻¹, as ν exp(−E/kT) with that functional's energy. ν is 5.2 THz, the frequency in a sine-shaped well of the limiting hop's r²SCAN height, length and mass. That leaves out the entropy and the number of equivalent hops, which can add two or more decades, and an error of 0.1 eV is 0.75 decades at 400 °C.", "one pair's passages over the highest saddle": {"100 °C": {"r²SCAN": -54.3, "PBEsol": -55.5, "RPBE": -53.5, "optB86b-vdW": -54.0}, "400 °C": {"r²SCAN": -24.4, "PBEsol": -25.1, "RPBE": -24.0, "optB86b-vdW": -24.3}, "800 °C": {"r²SCAN": -10.6, "PBEsol": -11.0, "RPBE": -10.3, "optB86b-vdW": -10.5}}}, "the lowest form, in r²SCAN": {"form": "The guest is on a site of Zr, 0.19 Å from its centre. Empty site: Zr (3.0 Å from the guest).", "guest's nearest atoms' distances, Å": {"B": [2.57, 2.57, 2.57, 2.57, 2.61, 2.61, 2.61, 2.61, 2.69, 2.69, 2.7, 2.7], "Zr": [3.07, 3.07, 3.25, 3.25, 3.33]}, "guest's Bader charge, e": 0.55, "guest's Bader volume, Å³": 12.4, "guest's moment, μB": 0.0, "relaxation volume, Å³": 4.0, "atoms around the guest (x y z from it, Å)": "B -0.10 -1.70 -1.92; B 1.52 -0.77 -1.93; B 1.52 -0.77 1.93; B -0.10 -1.70 1.92; B 1.51 1.07 -1.84; B 1.51 1.07 1.84; B -1.68 -0.78 1.84; B -1.68 -0.78 -1.84; B -0.09 1.99 -1.81; B -0.09 1.99 1.81; B -1.68 1.07 -1.82; B -1.68 1.07 1.82; Zr 3.06 0.15 0.00; Zr -1.66 -2.59 0.00; Zr 1.49 2.89 0.00; Zr -3.25 0.15 0.00; Zr -1.66 2.88 0.00"}, "the highest saddle, in r²SCAN": {"on a hop in which": "an atom of Zr moves 3.13 Å", "that atom's nearest atoms' distances, Å": {"B": [2.21, 2.21, 2.34, 2.34, 2.82, 2.82, 2.82, 2.82], "K": [2.45]}, "guest's nearest atoms' distances, Å": {"Zr": [2.45, 3.11, 3.11, 3.12, 3.12], "B": [2.58, 2.58, 2.58, 2.58, 2.58, 2.58, 2.63, 2.63, 2.63, 2.63, 2.84, 2.84]}, "guest's Bader charge, e": 0.47, "guest's Bader volume, Å³": 11.6, "guest's moment, μB": 0.0, "relaxation volume, Å³": 7.7, "atoms around the guest (x y z from it, Å)": "Zr 2.12 -1.23 0.00; B -1.56 0.90 -1.85; B -1.56 0.90 1.85; B 0.05 1.81 1.84; B -1.54 -0.95 1.84; B 0.05 1.81 -1.84; B -1.54 -0.95 -1.84; B 1.67 0.86 1.85; B 0.09 -1.87 1.85; B 1.67 0.86 -1.85; B 0.09 -1.87 -1.85; B 1.62 -0.94 -2.13; B 1.62 -0.94 2.13; Zr -1.53 2.71 0.00; Zr -3.11 -0.03 0.00; Zr -1.47 -2.76 0.00; Zr 1.65 2.65 0.00"}, "path": {"about": "Energies here are r²SCAN's with the quicker settings, over form A, which is the lowest with the final ones. These hops can be repeated without end, and each round advances the guest by 1.58 Å along [1 0 0] on average.", "forms": {"A": {"energy, eV": 0.0, "form": "The guest is on a site of Zr, 0.19 Å from its centre. Empty site: Zr (3.0 Å from the guest)."}}, "hops": [{"from": "A", "to": "A", "in which": "an atom of Zr moves 3.13 Å", "top, eV": 4.95}, {"from": "A", "to": "A", "in which": "the guest moves 2.79 Å", "top, eV": 1.75}]}, "notes_on_the_results": {"doubts": ["In r²SCAN the guest and a vacancy on the Zr sites still repel by 0.52 eV when 5.49 Å apart. If that comes from the cell's size, that site's solution, binding and activation energies are off by up to as much."]}, "run_times": ["r²SCAN relaxation of the perfect supercell, in our DFT code (192 atoms): 78 s on 16 vCPUs (AMD EPYC).", "r²SCAN single points at the full cutoff, on the fine mesh with a search for lower electronic states, and on the coarse mesh, in our DFT code, 2 runs (191 to 192 atoms): 706 to 953 s each on 16 vCPUs (AMD EPYC, Intel Xeon).", "single points in PBEsol, RPBE, optB86b-vdW, in our DFT code, 2 runs (191 to 192 atoms): 275 to 293 s each on 8 vCPUs (AMD EPYC, Intel Xeon).", "relaxations of a reference crystal or molecule in each functional, in our DFT code, 8 runs (2 to 36 atoms): 6 to 49 s each on 8 vCPUs (AMD EPYC).", "a search for forms and paths with the learned potential PET-OMat-S 1.0, which only proposes structures (191 atoms): 1,512 s on 8 vCPUs (AMD EPYC).", "a stretch of the search for the lowest path, which is many r²SCAN relaxations and elastic bands, in our DFT code (191 atoms): 102 s on one H100.", "r²SCAN single points at the full cutoff, on the fine mesh with a search for lower electronic states, and on the coarse mesh, in our DFT code, 6 runs (191 to 192 atoms): 30 to 35 s each on one H100.", "single points in PBEsol, RPBE, optB86b-vdW, in our DFT code, 2 runs (191 to 192 atoms): 10 to 42 s each on one H100.", "a search for single sites' forms with the learned potential PET-OMat-S 1.0, which only proposes structures, 2 runs (191 to 192 atoms): 103 to 496 s each on 4 vCPUs (Intel Xeon).", "r²SCAN relaxations of one site, in our DFT code, 2 runs (191 to 192 atoms): 77 to 106 s each on 8 vCPUs (AMD EPYC, AMD EPYC 9755)."]}